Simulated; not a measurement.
{"formula": "TlYVCl6", "space_group": "P-31c", "property": "band gap", "method": {"name": "HSE06, without phonons or spin–orbit coupling, but for the values that name the coupling", "program": "dft", "known_error": "In our tests on 44 magnetic insulators of 3d metals, HSE06 missed the measured gap, mostly an edge of absorption, by 0.7 eV on average, and was usually too wide."}, "notes": ["Excitations within a partly filled d shell can absorb light far below this gap.", "That is with the moments along c, and is only an estimate, since a magnet's band edges may be other states in the two methods.", "Coordinates of k are in the reciprocal axes of the conventional cell.", "The remaining notes are on the crystal's structure and ground state.", "r²SCAN+U+rVV10 can choose the wrong magnetic order, or give one to a crystal that really has none."], "caution": "The crystal's structure or ground state is in some doubt; see the notes after the results.", "structure": {"cell": {"a": 6.65, "c": 13.768}, "sites": [["Tl", "2b", 0, 0, 0], ["Y", "2c", "1/3", "2/3", 0.25], ["V", "2d", "2/3", "1/3", 0.25], ["Cl", "12i", 0.0156, 0.3767, 0.6432]], "relaxed_in": "r²SCAN+U+rVV10 (U = 1 eV on V)", "starting_structure": "a calculated one from the Alexandria database"}, "values": {"band_gap_eV": 4.01, "gap_type": "direct", "valence_top_at": "M", "conduction_bottom_at": "M", "least_direct_gap_eV": 4.01, "band_gap_with_spin_orbit_eV": 3.74, "sizes_of_the_largest_moments_within_atomic_spheres_μB": {"V": 2.51}}, "ground_state": {"method": "r²SCAN+U+rVV10", "program": "dft", "energy_above_hull_meV_per_atom": 41, "band_gap_eV": 3.13, "band_gap_with_spin_orbit_eV": 2.87, "magnetic_order": "antiferromagnetic", "kind_of_order_is_decided_in_this_method": false}, "notes_on_the_results": {"notes": ["The valence bands are as high at a point near k = (0.37, 0.22, 0.09), to within 0.01 eV.", "The gap with spin–orbit coupling is HSE06's, less the 0.27 eV that the coupling takes from the gap in r²SCAN+U+rVV10 on this structure.", "The remaining notes are on the crystal's structure and ground state.", "The magnetic order is undecided, since the lowest states are too close to rank with confidence.", "The gap depends on the order: in r²SCAN+U+rVV10 and on the same k-points, another state, with a net moment of 3.0 μB per formula unit, has a gap that is 0.12 eV narrower."]}, "run_times": {"this_property": ["HSE06 single point with band energies (18 atoms, 12 k-points, bands at 5 k-points, spin-polarised): 2.5 min on 16 vCPUs (Intel Xeon)."]}}